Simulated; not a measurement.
{"formula": "KPt2Te3", "space_group": "R-3m", "property": "orbital make-up of the electronic states", "method": {"name": "r²SCAN+rVV10, with Löwdin's projections of the states", "program": "our DFT code", "known_error": "In our tests on 61 crystals, our DFT code and VASP agreed within 0.05 eV on a centre and 1 point on a share nine times in ten, but another choice of orbitals often changes a share by 10 to 60% of itself, and typically moves a centre by 0.1 eV, or by 0.3 for an early metal's d and 0.7 for a metal's p."}, "notes": ["Our DFT code projects the states on free atoms' orbitals, made orthogonal by Löwdin's method, and our own script averages over energy, so counts and shares are approximate.", "A shell's centre is the mean energy of the middle 80% of its filled states, over all its element's atoms, and its marks are the means around their 10% and 90% points. Its count includes its share of the bonds, so a formally empty shell has one too.", "Energies are from the valence-band top, and states are counted down to −12 eV, or −17 for K 3p, Te 5s and Te 5p. A shell may have gaps between its marks, so its centre is a mean and needn't be a level. Weight in a distant band can pull a mark far out, and the centre too.", "The shares of the highest filled and the lowest empty state are means over any states that are degenerate with them. Those within 0.3 eV can differ, since a flatter band nearby can outweigh that state.", "The rest of the states lies in shells that aren't named, such as most elements' outer s, or in no orbital, as between the atoms. Most metals' empty p shells aren't projected on, so their neighbours' counts and shares take in part of that weight.", "These states are calculated without spin–orbit coupling, which would split Pt 5d and Te 5p.", "The remaining notes are on the crystal's structure and ground state.", "Without spin–orbit coupling, a narrow gap in r²SCAN+rVV10 of a compound of Sb, Te, Hg or Tl can be too wide as well as too narrow.", "With spin–orbit coupling a gap in r²SCAN+rVV10 is usually too narrow, so it needn't be nearer the real one than the gap without."], "structure": {"cell": {"a": 7.935, "c": 19.353}, "sites": [["K", "6c", 0, 0, 0.2104], ["Pt", "3a", 0, 0, 0], ["Pt", "9e", 0.5, 0, 0], ["Te", "18h", 0.1624, 0.8376, 0.5984]], "relaxed_in": "r²SCAN+rVV10", "starting_structure": "a calculated one, made by putting other elements into a structure from the Materials Project or the Crystallography Open Database and relaxing it with the learned potential PET-OMat"}, "values": {"filled_shells": {"K 3p": {"electrons_per_atom": 6.0, "centre_eV": -14.36, "lower_mark_eV": -14.4, "upper_mark_eV": -14.3}, "Pt 5d": {"electrons_per_atom": 9.0, "centre_eV": -3.1, "lower_mark_eV": -5.1, "upper_mark_eV": -1.5}, "Te 5s": {"electrons_per_atom": 1.8, "centre_eV": -11.51, "lower_mark_eV": -12.5, "upper_mark_eV": -7.4}, "Te 5p": {"electrons_per_atom": 4.3, "centre_eV": -3.1, "lower_mark_eV": -5.5, "upper_mark_eV": -0.6}}, "shares_within_0.3_eV_of_the_valence_band_top_percent": {"Te 5p": 81, "Pt 5d": 14, "the rest": 4}, "shares_within_0.3_eV_of_the_conduction_band_bottom_percent": {"Te 5p": 59, "Pt 5d": 29, "Te 5s": 4, "the rest": 8}, "shares_of_the_highest_filled_state_percent": {"Te 5p": 79, "Pt 5d": 16, "Te 5s": 1, "the rest": 4}, "shares_of_the_lowest_empty_state_percent": {"Te 5p": 56, "Pt 5d": 33, "Te 5s": 6, "the rest": 6}}, "ground_state": {"method": "r²SCAN+rVV10", "program": "our DFT code", "energy_above_hull_meV_per_atom": 0, "magnetic_order": "none"}, "notes_on_the_results": {"notes": ["The highest energy at which K 3p holds most of the states is −14.33 eV, and the next band begins 1.15 eV above that."]}, "run_times": {"this_property": ["Our DFT code, r²SCAN+rVV10 single point with density of states (12 atoms, 5×5×5 k-mesh, 9×9×9 k-mesh for the density of states): 55 s on 16 vCPUs (Intel Xeon)."]}}